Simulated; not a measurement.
{"formula": "Sr3Ag7Sb4", "space_group": "C2/m", "property": "relaxed structure and formation energy", "method": {"name": "r²SCAN", "program": "dft", "known_error": "On compounds other than oxides and halides in our tests, it missed measured formation enthalpies by 0.06 eV per atom and volumes by 1.6% on average. Its competing phases and elements may have used any of our builds. Put on one zero, their energies agreed within 0.13 meV per atom in nine of ten, but about one magnetic run in fifty ended in another state."}, "notes": ["A learned potential took the relaxation's first steps, and DFT finished it. No distortion of lower symmetry was looked for, except any that an order of spins or orbitals brings, so the crystal may be unstable against one.", "The values with spin–orbit coupling rest on a further run, with no atom moved. All the others leave it out.", "The hull is built from a list of measured and predicted phases of these elements, in the same method. Most of those were relaxed by a learned potential and then loosely by DFT, which in a few left the potential's cell as it was.", "In our tests the cohesive energies of 22 transition metals missed by 0.4 eV per atom on average, and a compound carries its elements' errors in proportion.", "The states at the Fermi level are averaged over about 0.1 eV.", "A label such as Sr1 counts that element's sites, in the structure's order.", "The formation energy is relative to fcc Sr (ferromagnetic in r²SCAN, unlike the real metal; the moments lower that metal by about 8 meV per Sr atom), fcc Ag and rhombohedral Sb.", "Our list of phases has no other structure of this formula, so none was compared."], "structure": {"cell": {"a": 17.228, "b": 4.815, "c": 9.983, "beta": 124.52}, "sites": [["Sr", "2a", 0, 0, 0], ["Sr", "4i", 0.2921, 0, 0.2936], ["Ag", "2c", 0, 0, 0.5], ["Ag", "4i", 0.138, 0, 0.4146], ["Ag", "4i", 0.3458, 0, 0.9957], ["Ag", "4i", 0.4947, 0, 0.6556], ["Sb", "4i", 0.1296, 0, 0.8368], ["Sb", "4i", 0.3474, 0, 0.7148]], "relaxed_in": "r²SCAN", "before_relaxation": {"source": "a calculated one from the Alexandria database", "space_group": "C2/m", "cell": {"a": 17.288, "b": 4.789, "c": 10.37, "beta": 126.12}, "sites": [["Sr", "2a", 0, 0, 0], ["Sr", "4i", 0.298, 0, 0.2985], ["Ag", "2c", 0, 0, 0.5], ["Ag", "4i", 0.1391, 0, 0.4145], ["Ag", "4i", 0.3408, 0, 0.987], ["Ag", "4i", 0.4946, 0, 0.6678], ["Sb", "4i", 0.1278, 0, 0.8392], ["Sb", "4i", 0.343, 0, 0.7149]]}}, "values": {"formation_energy_eV_per_atom": -0.503, "energy_above_hull_meV_per_atom": 62, "cohesive_energy_eV_per_atom": 3.05, "band_gap_eV": 0.0, "states_at_fermi_level_per_eV_per_atom": 0.13, "unenhanced_sommerfeld_coefficient_mJ_per_K2_per_mol_of_atoms": 0.3, "density_g_per_cm3": 7.32, "volume_Å3_per_atom": 24.37, "magnetic_order": "none", "formation_energy_with_spin_orbit_eV_per_atom": -0.502, "band_gap_with_spin_orbit_eV": 0.0, "states_at_fermi_level_with_spin_orbit_per_eV_per_atom": 0.13, "dimensions_of_bonding": 3, "is_polar": false, "nearest_neighbours_Å": {"Ag–Sb": 2.79, "Ag–Ag": 2.89, "Sr–Ag": 3.31}, "neighbours": {"Sr1": "6 Ag (2 at 3.41 and 4 at 3.57 Å) and 6 Sb (2 at 3.43 and 4 at 3.51 Å)", "Sr2": "8 Ag at 3.31 to 3.58 Å and 6 Sb at 3.36 to 3.76 Å", "Ag1": "2 Sb at 2.79 Å and 6 Ag (4 at 2.89 and 2 at 2.95 Å)", "Ag2": "3 Sb (2 at 2.81 and 1 at 3.12 Å), 3 Ag (1 at 2.95 and 2 at 3.11 Å) and 4 Sr (1 at 3.41, 2 at 3.43 and 1 at 3.48 Å)", "Ag3": "4 Sb (3 at 2.82 and 1 at 3.11 Å), 1 Ag at 2.97 Å and 5 Sr (2 at 3.46, 2 at 3.57 and 1 at 3.58 Å)", "Ag4": "6 Ag at 2.89 to 3.21 Å, 3 Sb (1 at 2.91 and 2 at 3.12 Å) and 2 Sr at 3.31 and 3.41 Å", "Sb1": "6 Ag at 2.79 to 3.12 Å and 4 Sr (2 at 3.36, 1 at 3.43 and 1 at 3.76 Å)", "Sb2": "5 Ag at 2.81 to 3.12 Å and 5 Sr (2 at 3.37, 2 at 3.51 and 1 at 3.75 Å)"}, "lowest_mixture_of_other_formulas": [{"formula": "SrAgSb", "space_group": "P6_3/mmc", "share_of_atoms": 0.643, "formation_energy_eV_per_atom": -0.879, "structure_is_by_analogy": true}, {"formula": "Ag", "share_of_atoms": 0.286}, {"formula": "Sb", "share_of_atoms": 0.071}], "energy_above_that_mixture_meV_per_atom": 62}, "notes_on_the_results": {"notes": ["No lower state came from starting with parallel spins."]}, "run_times": {"relaxation_and_ground_state": ["The learned potential PET-MAD, first guess at the structure, which DFT may not use (14 atoms): 12 s on 4 vCPUs (AMD EPYC).", "r²SCAN single point, 2 runs (14 atoms): 33 s (96 k-points, light settings) and 47 s (36 k-points, spin-polarised) on 4 vCPUs (Intel Xeon).", "r²SCAN single point, 3 runs (14 atoms): from 13 s (96 k-points, spin-polarised, light settings) to 24 s (240 k-points) on 16 vCPUs (Intel Xeon), summing to 56 s.", "r²SCAN relaxation (14 atoms, 135 k-points, 8 steps): 44 s on 16 vCPUs (Intel Xeon).", "r²SCAN single point with band energies (14 atoms, 135 k-points, bands at 218 k-points): 71 s on 16 vCPUs (Intel Xeon).", "r²SCAN single point with density of states (14 atoms, 72 k-points, 576-point k-mesh for the density of states): 12 s on 16 vCPUs (AMD EPYC).", "r²SCAN+SOC single point with density of states (14 atoms, 72 k-points, 576-point k-mesh for the density of states): 2.0 min on 16 vCPUs (Intel Xeon).", "Together these used 88 vCPU-minutes."]}}